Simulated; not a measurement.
{"formula": "Cs2KCu2F7", "space_group": "I4/mmm", "property": "magnetic ground state among collinear orders", "method": {"name": "r²SCAN+U (U = 3 eV on Cu)", "program": "dft", "known_error": "It can choose the wrong order, or give one to a crystal that really has none, and on three antiferromagnets of divalent Cu in our tests, r²SCAN with a U made the strongest coupling 1.3 to 1.9 times the measured one. Its competing phases and elements may have used any of our builds. Put on one zero, their energies agreed within 0.13 meV per atom in nine of ten, but about one magnetic run in fifty ended in another state."}, "notes": ["The moments are spins alone, and a site's is that within a sphere whose radius is about 0.4 of its atom's shortest bond.", "A label such as F2 counts that element's sites, in the structure's order.", "In our tests on five chlorides and bromides, the gap in r²SCAN with a U was up to 1.5 eV too narrow. We have tested no fluoride, whose gap may be several eV too narrow."], "caution": "Some of these results are doubtful; see the notes after them.", "structure": {"cell": {"a": 4.239, "c": 21.898}, "sites": [["Cs", "4e", 0, 0, 0.1811], ["K", "2a", 0, 0, 0], ["Cu", "4e", 0, 0, 0.4128], ["F", "2b", 0, 0, 0.5], ["F", "4e", 0, 0, 0.3264], ["F", "8g", 0, 0.5, 0.0854]], "relaxed_in": "r²SCAN+U (U = 3 eV on Cu)", "starting_structure": "a calculated one from the Alexandria database"}, "values": {"magnetic_order": "antiferromagnetic", "kind_of_order_is_decided_in_this_method": true, "net_moment_μB_per_formula_unit": 0.0, "site_moments_μB": {"Cu": [0.8, -0.8], "F2": [0.05, -0.05]}, "list_of_orders": [{"order": "the ground state's order (spins opposed in all of the Cu–Cu pairs at 3.82 Å, all at 4.24 Å and half at 7.73 Å)", "energy_meV_per_magnetic_atom": -25}, {"order": "spins opposed in all of the Cu–Cu pairs at 3.82 Å, half at 4.24 Å and half at 7.73 Å", "energy_meV_per_magnetic_atom": -24}, {"order": "spins opposed in all of the Cu–Cu pairs at 3.82 Å, none at 4.24 Å and all at 7.73 Å", "energy_meV_per_magnetic_atom": -22}, {"order": "spins opposed in all of the Cu–Cu pairs at 3.82 Å, none at 4.24 Å and none at 7.73 Å", "energy_meV_per_magnetic_atom": -22}, {"order": "parallel spins", "energy_meV_per_magnetic_atom": 0}]}, "ground_state": {"method": "r²SCAN+U", "program": "dft", "energy_above_hull_meV_per_atom": 29}, "notes_on_the_results": {"notes": ["By their coarse meshes of k-points, the list's energies can be several meV off.", "Spins are opposed in all of the Cu–Cu pairs at 3.82 Å and in all at 4.24 Å. The pairs that F bridges at over 140° are Cu–F–Cu at 3.82 Å (180°) and 4.24 Å (178°), all opposed.", "This is the lowest state found from nine collinear starts. The list's distances and energies, per Cu, are from rougher runs with fewer k-points, on the structure relaxed from parallel spins. With the full k-points, and relaxed only where that promised a gain, this state lies 25 meV per Cu below parallel spins. Relaxing this order promised next to no gain, so its structure is the one to which the parallel start relaxed. In rougher runs, whose k-points may differ, another magnetic order lies only 2.9 meV per Cu above the one that is given, and has a gap in r²SCAN+U that is about 0.5 eV narrower. The list leaves out further states, from −4.0 up.", "The electrons with a U may settle in several states, and this is the lowest that a search found in this cell."]}}